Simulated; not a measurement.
{"formula": "Ba2FeNbO6", "space_group": "Fm-3m", "property": "band gap", "method": {"name": "HSE06, without phonons or spin–orbit coupling", "program": "dft", "known_error": "In our tests on 44 magnetic insulators of 3d metals, HSE06 missed the measured gap, mostly an edge of absorption, by 0.7 eV on average, and was usually too wide."}, "notes": ["Whether the gap is direct is judged in the zone of the magnetic cell, which is twice as large as the crystal's primitive cell and folds its bands.", "Excitations within a partly filled d shell can absorb light far below this gap.", "The remaining notes are on the crystal's structure and ground state.", "r²SCAN+U can choose the wrong magnetic order, or give one to a crystal that really has none."], "structure": {"cell": {"a": 8.12}, "sites": [["Ba", "8c", 0.25, 0.25, 0.25], ["Fe", "4a", 0, 0, 0], ["Nb", "4b", 0.5, 0.5, 0.5], ["O", "24e", 0.2535, 0, 0]], "relaxed_in": "r²SCAN+U (U = 2.5 eV on Fe)", "starting_structure": "a calculated one from the Alexandria database"}, "values": {"band_gap_eV": 3.34, "gap_type": "indirect, but nearly direct", "least_direct_gap_eV": 3.37, "sizes_of_the_largest_moments_within_atomic_spheres_μB": {"Fe": 4.08}}, "ground_state": {"method": "r²SCAN+U", "program": "dft", "energy_above_hull_meV_per_atom": 0, "band_gap_eV": 2.46, "magnetic_order": "antiferromagnetic"}, "run_times": {"this_property": ["HSE06 single point (20 atoms, 32 k-points, spin-polarised): 35 s on 16 vCPUs (AMD EPYC)."]}}